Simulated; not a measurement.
{"formula": "Ba2IrInN", "space_group": "P4/mmm", "property": "Bader charges", "method": {"name": "r²SCAN+rVV10, with Bader's analysis of the density", "program": "our DFT code", "known_error": "In our tests on over 100 crystals, our DFT code's and VASP's mean charges of an element differed by 0.01 e in the median, and by about 0.3 e at most, in perchlorates, where our DFT code's match a calculation with all the electrons."}, "notes": ["A Bader charge is not an oxidation state: in a salt it's usually smaller, and in an alloy it also counts how the atoms share the space.", "Our own script averages the atoms' charges, and gives any maximum of the density on a bond between two like atoms of a non-metal or metalloid to those atoms.", "Electrons between the atoms, as in an electride, count as an atom's unless the density has a maximum there.", "The values leave out spin–orbit coupling."], "caution": "The crystal's structure or ground state is in some doubt; see the notes after the results.", "values": {"mean_charges_e": {"Ba": 1.18, "Ir": -0.27, "In": -0.84, "N": -1.24}, "mean_basin_volumes_Å3": {"Ba": 26.9, "Ir": 28.6, "In": 37.3, "N": 12.9}}, "structure": {"cell": {"a": 5.949, "c": 3.749}, "sites": [["Ba", "2e", 0, 0.5, 0.5], ["Ir", "1a", 0, 0, 0], ["In", "1c", 0.5, 0.5, 0], ["N", "1b", 0, 0, 0.5]], "relaxed_in": "r²SCAN+rVV10", "starting_structure": "a calculated one from the Alexandria database"}, "ground_state": {"method": "r²SCAN+rVV10", "program": "our DFT code", "energy_above_hull_meV_per_atom": 99, "magnetic_order": "antiferromagnetic", "kind_of_order_is_decided_in_this_method": false}, "notes_on_the_results": {"notes": ["The remaining notes are on the crystal's structure and ground state.", "The magnetic order is undecided, since the lowest states are too close to rank with confidence. Only some starts reach its moments, and DFT often gives such a metal moments that the real one lacks, so this one's may not be real."]}, "run_times": {"this_property": ["Our DFT code, r²SCAN+rVV10 single point with Bader charges, 2 runs (10 atoms, 360 k-points, spin-polarised): 49 to 50 s each on 16 vCPUs (AMD EPYC)."]}}